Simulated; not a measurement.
{"formula": "CdAl4As4Se", "space_group": "R3m", "property": "point defect", "of": {"defect": "C on As's site", "site": ["As", "3a", 0, 0, 0.8473]}, "method": {"name": "DD-RSH-CAM supercell at one k-point, with the atoms held where r²SCAN left them after a search in PBEsol, and corrected for its size", "program": "VASP 6.6.1, with our DFT code for the band gap and the permittivities, and pydefect 0.10.1 for the correction", "known_error": "Four deep acceptors' levels were 0.4 to 1.2 eV deeper than measured."}, "notes": ["Only the nearest neighbours are listed, so longer bonds may be left out.", "A shallow level's depth isn't the hybrid's own, since the model takes its mass and permittivity from the study in r²SCAN.", "The remaining notes are on the crystal's structure and ground state.", "The gap in r²SCAN is typically 20 to 30% too narrow, by our tests."], "caution": "Some of these results are doubtful; see the notes after them.", "structure": {"cell": {"a": 4.05, "c": 50.354}, "sites": [["Cd", "3a", 0, 0, 0], ["Al", "3a", 0, 0, 0.1964], ["Al", "3a", 0, 0, 0.4], ["Al", "3a", 0, 0, 0.5944], ["Al", "3a", 0, 0, 0.7982], ["As", "3a", 0, 0, 0.0512], ["As", "3a", 0, 0, 0.2455], ["As", "3a", 0, 0, 0.4491], ["As", "3a", 0, 0, 0.8473], ["Se", "3a", 0, 0, 0.642]], "relaxed_in": "r²SCAN", "starting_structure": "a calculated one, made by putting other elements into a structure from the Materials Project or the Crystallography Open Database and relaxing it with the learned potential PET-OMat"}, "values": {"host_band_gap_eV": 2.42, "stable_charges": [0, -1], "transition_levels": [{"charges": "0/-1", "above_valence_band_eV": 0.09, "below_conduction_band_eV": 2.33, "kind": "shallow acceptor"}]}, "ground_state": {"method": "r²SCAN", "program": "our DFT code", "energy_above_hull_meV_per_atom": 11, "magnetic_order": "none"}, "notes_on_the_results": {"notes": ["Charges from +1 to −1 were calculated, in a supercell of 70 atoms whose images lie 10.7 Å apart. There, at one mean-value k-point, away from Γ, VASP relaxed ten defect structures with PBEsol, and then, with r²SCAN, the best at each charge that the defect held. A relaxation stops, often at its first step in the second functional, once it is predicted to gain under 4 meV more in the first or 8 meV in the second, and that gain is counted. One that runs out of steps may have up to 50 meV left. The size correction (after Kumagai and Oba) uses a static permittivity of 10.2 to 10.5 by axis. Of three sites it is on the one that is lowest at a charge of −1, by 0.11 and 0.49 eV in PBEsol. Its other charges were started only there, and on another site its levels may differ. Of the four sites that As has, only three were calculated.", "VASP then ran DD-RSH-CAM on two of the defect's structures and on the perfect cell, with the atoms held. Those are the states that were stable in r²SCAN or might become so, and the hybrid hasn't tested any other charge. The valence-band top is the perfect cell's highest level, moved by r²SCAN's step from its k-point to the true top, and the gap of 2.4 eV is DD-RSH-CAM's by our DFT code. DD-RSH-CAM's share of exact exchange falls from 100% at short range to 13% at long range, which is the inverse of the crystal's electronic permittivity, and is half way between at 0.4 Å.", "As the Fermi level rises through the gap, the defect's charge goes from 0 to −1. (0/−1) is shallow: no deeper state of its hole was found, and a hydrogen-like model with a calculated band mass of 0.67 free-electron masses binds it by roughly 0.086 eV. No positive state was found to be stable in the gap.", "Counting from the valence-band top, the study from r²SCAN's energies, in HSE06's gap of 2.2 eV, has (0/−1) shallow, about 0.086 eV from the valence-band top by a hydrogen-like model.", "At a charge of −1, it has 4 Al at 2.03 Å, where As had 4 Al at 2.47 Å.", "In DD-RSH-CAM some of the charge is in a band at a charge of 0, so that state is left out.", "These further numbers aren't settled. A state at a charge of 0 isn't counted, since some of the charge is in a band. If it is counted, then by DD-RSH-CAM's own states, at 0 and −1, (0/−1) lies 0.34 eV above the valence-band top. The energy of so spread a hole depends on the cell. At its one k-point, the perfect crystal's highest filled level lies 0.12 eV below the valence-band top, and the hole gains up to 0.19 eV by exchange with itself."]}, "run_times": {"this_property": ["Our DFT code, r²SCAN DFPT permittivity and Born charges with their ground state (10 atoms, 100 k-points, 675-point k-mesh for the density and further k-points of its own for the field's response): 51 s on 16 vCPUs (AMD EPYC).", "Our DFT code, RPA@r²SCAN dielectric matrix at one q-point with its ground state (10 atoms, 4 k-points, 995 empty bands, 150 eV screening cutoff): 23 s on 16 vCPUs (AMD EPYC).", "Our DFT code, DD-RSH-CAM single point (10 atoms, 49 k-points): 43 s on 16 vCPUs (AMD EPYC).", "Our DFT code, DD-RSH-CAM's screened stand-in single point with band energies (10 atoms, 49 k-points, bands at 1 k-point): 65 s on 16 vCPUs (AMD EPYC).", "Our DFT code, r²SCAN single point (10 atoms, 49 k-points): 10 s on 4 vCPUs (AMD EPYC).", "Our DFT code, HSE06 single point with band energies (10 atoms, 49 k-points, bands at 1 k-point): 46 s on 16 vCPUs (AMD EPYC).", "Our DFT code, r²SCAN single point with band energies (10 atoms, 100 k-points, bands at 4 k-points): 12 s on 4 vCPUs (AMD EPYC).", "Our DFT code, r²SCAN DFPT Γ-point phonons, permittivity and Born charges with their ground state (10 atoms, 100 k-points, 675-point k-mesh for the density and further k-points of its own for the field's response): 54 s on 16 vCPUs (AMD EPYC).", "pydefect, finite-size charge corrections, 10 runs: 2 to 3 s each on 4 vCPUs (AMD EPYC), summing to 22 s.", "Its runs, timed or not, include those on the perfect crystal, and the semilocal search for the defect's structures."]}}